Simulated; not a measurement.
{"formula": "Sc4GaBiN", "space_group": "Cmcm", "property": "orbital make-up of the electronic states", "method": {"name": "r²SCAN, with Löwdin's projections of the states", "program": "our DFT code", "known_error": "In our tests on 61 crystals, our DFT code and VASP agreed within 0.05 eV on a centre and 1 point on a share nine times in ten, but another choice of orbitals often changes a share by 10 to 60% of itself, and typically moves a centre by 0.1 eV, or by 0.3 for an early metal's d and 0.7 for a metal's p."}, "notes": ["Our DFT code projects the states on free atoms' orbitals, made orthogonal by Löwdin's method, and our own script averages over energy, so counts and shares are approximate.", "A shell's centre is the mean energy of the middle 80% of its filled states, over all its element's atoms, and its marks are the means around their 10% and 90% points. Its count includes its share of the bonds, so a formally empty shell has one too.", "What a shell has below the lowest energy that is counted, as in the 2s bands of N, O and F, is left out, so its count can be short.", "Energies are from the Fermi level, and states are counted down to −12 eV, or −17 for Ga 4s and Bi 6s. A shell may have gaps between its marks, so its centre is a mean and needn't be a level. Weight in a distant band can pull a mark far out, and the centre too.", "Densities of states are of both spins, and are converged to about 5%, except beside narrow peaks and in dips. Those at the Fermi level are averaged over about 0.1 eV, so beside a steep edge they take in its tail.", "The rest of the states lies in shells that aren't named, such as most elements' outer s, or in no orbital, as between the atoms. Most metals' empty p shells aren't projected on, so their neighbours' counts and shares take in part of that weight.", "The d shell of Sc is wide enough to take in part of the neighbours' states, so its weight in the filled states and at the Fermi level can be too high.", "These states are calculated without spin–orbit coupling, which would split Bi 6p."], "caution": "The crystal's structure or ground state is in some doubt; see the notes after the results.", "structure": {"cell": {"a": 6.133, "b": 14.78, "c": 6.146}, "sites": [["Sc", "4c", 0, 0.088, 0.25], ["Sc", "4c", 0, 0.4004, 0.25], ["Sc", "8d", 0.25, 0.25, 0], ["Ga", "4c", 0, 0.8876, 0.25], ["Bi", "4c", 0, 0.6009, 0.25], ["N", "4c", 0, 0.2455, 0.25]], "relaxed_in": "r²SCAN", "starting_structure": "a calculated one from the Alexandria database"}, "values": {"filled_shells": {"Sc 3d": {"electrons_per_atom": 1.7, "centre_eV": -2.41, "lower_mark_eV": -5.5, "upper_mark_eV": -0.3}, "Ga 4s": {"electrons_per_atom": 1.3, "centre_eV": -6.43, "lower_mark_eV": -6.9, "upper_mark_eV": -4.2}, "Ga 4p": {"electrons_per_atom": 2.8, "centre_eV": -1.66, "lower_mark_eV": -3.9, "upper_mark_eV": -0.9}, "Bi 6s": {"electrons_per_atom": 1.6, "centre_eV": -11.94, "lower_mark_eV": -12.2, "upper_mark_eV": -10.5}, "Bi 6p": {"electrons_per_atom": 3.9, "centre_eV": -3.42, "lower_mark_eV": -4.8, "upper_mark_eV": -2.3}, "N 2p": {"electrons_per_atom": 4.2, "centre_eV": -4.65, "lower_mark_eV": -5.6, "upper_mark_eV": -3.5}}, "states_at_the_fermi_level_per_eV_per_atom": 0.55, "mean_states_per_eV_per_atom_in_ranges_from_the_fermi_level": {"−1.5 to 0 eV": 0.42, "−0.3 to 0 eV": 0.45, "0 to 0.3 eV": 0.83, "0 to 1.5 eV": 0.99}, "shares_at_the_fermi_level_percent": {"Sc 3d": 88, "Ga 4p": 4, "Bi 6p": 1, "N 2p": 1, "the rest": 5}, "states_at_the_fermi_level_per_eV_per_atom_of_its_element": {"Sc 3d": 0.85, "Ga 4s": 0.013, "Ga 4p": 0.17, "Bi 6s": 0.008, "Bi 6p": 0.051, "N 2p": 0.035}}, "ground_state": {"method": "r²SCAN", "program": "our DFT code", "energy_above_hull_meV_per_atom": 93, "magnetic_order": "ferromagnetic"}, "notes_on_the_results": {"notes": ["Within 1.5 eV of the Fermi level the density of states, per eV and atom and averaged over about 0.1 eV, is highest (1.61) at +1.30 eV. Within 1.5 eV of the Fermi level it is lowest (0.088) at −0.45 eV.", "The remaining notes are on the crystal's structure and ground state.", "DFT often gives a metal weak moments that the real one lacks, so this one's may not be real."]}, "run_times": {"this_property": ["Our DFT code, r²SCAN single point with density of states (14 atoms, 294 k-points, 1,584-point k-mesh for the density of states, spin-polarised): 3.4 min on 16 vCPUs (Intel Xeon)."]}}